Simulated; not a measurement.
{"formula": "AlNSBr3", "space_group": "P2_1/c", "property": "relaxed structure and formation energy", "method": {"name": "r²SCAN+rVV10", "program": "dft", "known_error": "On crystals of molecules or chains in our tests, it missed measured formation enthalpies by 0.07 eV per atom and volumes by 3% on average. Its competing phases and elements may have used any of our builds. Put on one zero, their energies agreed within 0.13 meV per atom in nine of ten, but about one magnetic run in fifty ended in another state."}, "notes": ["A learned potential took the relaxation's first steps, and DFT finished it. No distortion of lower symmetry was looked for, except any that an order of spins or orbitals brings, so the crystal may be unstable against one.", "The hull is built from a list of measured and predicted phases of these elements, in the same method. Most of those were relaxed by a learned potential and then loosely by DFT, which in a few left the potential's cell as it was.", "The cohesive energy is relative to free atoms, and not to free molecules.", "A label such as Br1 counts that element's sites, in the structure's order.", "Our list of phases has no other structure of this formula, so none was compared."], "caution": "Some of these results are doubtful; see the notes after them.", "structure": {"cell": {"a": 7.477, "b": 9.807, "c": 9.728, "beta": 115.3}, "sites": [["Al", "4e", 0.2273, 0.1296, 0.3391], ["N", "4e", 0.0985, 0.0441, 0.4524], ["S", "4e", 0.145, 0.5304, 0.1173], ["Br", "4e", 0.0642, 0.6691, 0.3726], ["Br", "4e", 0.3733, 0.1743, 0.9538], ["Br", "4e", 0.4115, 0.5334, 0.7903]], "relaxed_in": "r²SCAN+rVV10", "before_relaxation": {"source": "a measured one from the Crystallography Open Database", "space_group": "P2_1/c", "cell": {"a": 7.528, "b": 9.975, "c": 9.803, "beta": 114.3}, "sites": [["Al", "4e", 0.2206, 0.1296, 0.3326], ["N", "4e", 0.0919, 0.0436, 0.4486], ["S", "4e", 0.1437, 0.5299, 0.1114], ["Br", "4e", 0.0647, 0.6699, 0.369], ["Br", "4e", 0.3694, 0.183, 0.9488], ["Br", "4e", 0.4032, 0.5302, 0.788]]}}, "values": {"formation_energy_eV_per_atom": -0.692, "energy_above_hull_meV_per_atom": 146, "cohesive_energy_eV_per_atom": 3.37, "band_gap_eV": 1.98, "gap_is_direct": false, "least_direct_gap_eV": 2.0, "density_g_per_cm3": 3.22, "volume_Å3_per_atom": 26.87, "magnetic_order": "none", "dimensions_of_bonding": 0, "is_polar": false, "nearest_neighbours_Å": {"N–S": 1.66, "Al–N": 1.94, "Al–Br": 2.26}, "neighbours": {"Al": "1 N at 1.94 Å and 3 Br (1 at 2.26, 1 at 2.29 and 1 at 2.30 Å) [AlNBr₃ tetrahedron, angles 94 to 119°]", "N": "2 S at 1.66 Å (96° apart) and 1 Al at 1.94 Å", "S": "2 N at 1.66 Å (84° apart)", "Br1": "1 Al at 2.30 Å", "Br2": "1 Al at 2.26 Å", "Br3": "1 Al at 2.29 Å"}, "lowest_mixture_of_other_formulas": [{"formula": "AlBr3", "space_group": "C2/m", "share_of_atoms": 0.667, "formation_energy_eV_per_atom": -1.246, "structure_is_by_analogy": true}, {"formula": "N2", "space_group": "P4_2/mnm", "share_of_atoms": 0.167, "formation_energy_eV_per_atom": -0.047, "structure_is_from": "the Materials Project"}, {"formula": "S", "share_of_atoms": 0.167}], "energy_above_that_mixture_meV_per_atom": 146}, "measured": ["Measured at an unlisted temperature: a = 7.528 Å, b = 9.975 Å, c = 9.803 Å and β = 114.30° (Thewalt and Holl, Zeitschrift für Naturforschung B 39, 145, 1984; COD 7222587). The relaxed volume is 3.9% smaller. In the measured cell, the relaxed fractional coordinates put every atom within 0.10 Å of its measured place."], "notes_on_the_results": {"notes": ["The strongest bonds, judged by their lengths, form separate Al₂N₂S₂Br₆ groups, and the shortest contact between those is S–Br at 3.11 Å.", "The formation energy is relative to fcc Al, N₂ molecules, orthorhombic S₈ and solid Br₂.", "The AlBr₃ in the mixture lies 26 meV per atom below a measured form, which is in space group P2_1/c (COD 1557154).", "No moments survive from a start with parallel spins.", "The band gap is indirect, from Γ to a point near k = (0.41, 0.17, −0.28). The least direct gap lies at Γ. Here k is in the reciprocal axes of the conventional cell.", "In our tests on crystals of molecules, so narrow a gap in r²SCAN+rVV10 was typically 25 to 40% narrower than HSE06's, which may itself be too narrow."]}, "run_times": {"relaxation_and_ground_state": ["r²SCAN+rVV10 single point (24 atoms, 20 k-points, spin-polarised): 9 s on 16 vCPUs (AMD EPYC).", "r²SCAN+rVV10 relaxation, 2 runs (24 atoms): 11 s (72 k-points, 2 steps) and 14 s (20 k-points, 7 steps) on 16 vCPUs.", "r²SCAN+rVV10 single point with band energies, 2 runs (24 atoms, 20 k-points): 10 s (bands at 26 k-points) and 20 s (bands at 69 k-points) on 16 vCPUs (AMD EPYC).", "Together these used 17 vCPU-minutes."]}}